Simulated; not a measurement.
{"defect": "a vacancy of O", "passivant": "2 H", "place": "0.3 Å into the Si from interface 1, Si(001) under SiO₂", "stack": "SiO₂ on Si(001) (model 3)", "series": ["the passivants of one O vacancy (at O208, a vacancy of O) in a stack of SiO₂ on Si(001) (model 3), by the passivant", "2 H at the O vacancy of amorphous SiO₂ in a stack of SiO₂ on Si(001) (model 3), by its depth at interface 1, Si(001) under SiO₂", "2 H, at the vacancy that O208 leaves in a stack of SiO₂ on Si(001) (model 3), and in stacks of the same bonding, by the channel's share of Ge"], "model": "The clean cell has 208 atoms and is 10.9 × 10.9 Å in the plane. It repeats 18 Å of Si and 12 Å of amorphous SiO₂, with no vacuum. In the plane the Si has r²SCAN's lattice constant (a = 5.444 Å). The film is one small, fully bonded network of about 2.2 g/cm³, which stands in for the glass. The channel's atoms with one, two and three bonds to O number 2, 5 and 2 at interface 1, and 2, 5 and 0 at interface 2. The cell is one of 48 networks that were annealed by switching bonds under a model of springs, with six H atoms on chosen sorts of site. The learned potential PET-MAD relaxed the lowest, and r²SCAN chose among eight for a low energy, a clean gap, a small field in the channel and a usual density. The cell was aged until 47 anneals and pushes with PET-MAD proposed nothing that r²SCAN put 0.01 eV lower. r²SCAN then relaxed its atoms and its period. A real interface has many local structures, and this is only one. The disorder of so small a cell leaves a built-in field of about 0.5 V/nm in the film, in HSE06, which shifts its levels with depth.", "method": "Plane-wave PAW DFT in our DFT code, with waves that fade out about a cutoff of 510 eV and end at 561, the one k-point (¼, ¼, ¼) and 0.01 eV of Gaussian smearing. The meta-GGA r²SCAN and the screened hybrid HSE06 each relaxed all the atoms, at a fixed lattice. The learned potential PET-MAD, which knows no charge, relaxed 46 starts of the bare defect and 54 with the passivant, and proposed their forms. Rough neutral single points, and then the relaxed states' orbitals, suggested which charges could be stable with the Fermi level between about -1.6 and 2.7 eV on HSE06's scale below. No charge past ±4 was tried, nor past ±2 in a cell that differs from the clean one only by an O atom or an added H. r²SCAN relaxed the likeliest forms, and any that were built by rule, with the charge +2, +1 or 0 when bare and +2, +1 or 0 with the passivant. In each charge that the bare defect or the passivated one held, it also relaxed any new form among the lowest two that another learned potential found from those forms and 32 or more distortions. For the bare and the passivated defect that search had two rounds, whose starts and forms are counted together, repeats included. The second had more and other distortions, and handed up to twice as many forms to r²SCAN. HSE06 relaxed the lowest of them, and further starts. Each charge's lowest state was then solved again with a free spin and a search for lower electronic states. A charge counts only if it stays at the defect, and its periodic images are removed by this study's own solution of Komsa and Pasquarello's model for layered dielectrics. The single points are only of the charges that HSE06 holds. So small a cell can't show a shallow level. A layer's band edges are calculated apart, in the same functional on a k-mesh, and lined up by the potential at its inner atoms. They are the bulk material's, and lack a thin layer's confinement, though a monolayer's are those of the lone sheet. A crystal's have r²SCAN's shift from spin–orbit coupling, which nothing else has, and a glass's lie in the tails of its bands. No energy has vibrations or temperature.", "known_errors": "Against 10 measured activation energies of H₂'s reaction with dangling bonds and of the H's loss, with zero-point terms, HSE06 was 0.35 eV off on average (16% of their size). That missed our marks, but beat predicting no change between like cases. The others' mean misses were: HISS 0.36 eV (17%), r²SCAN 0.39 eV (18%). At the Si and Ge of a channel, its barriers counted from H₂ in the gas were on average 0.33 eV too low (21%), and its energies to free an H atom 0.48 eV too high (18%). Some of the measured barriers count from H₂ dissolved in the oxide, which could move that first error by 0.1 eV (6%) either way. Those are all in Si, SiGe, SiC or SiO₂, and no other material's, passivant's or step's energy was checked. r²SCAN's anharmonic X–H stretches were on average 2.6% from 12 measured ones, some of them on free surfaces. That failed our check, as it did no better between like cases than predicting no change. Against 10 measured levels of dangling bonds at Si and SiC under SiO₂, HSE06 was 0.58 eV off on average (28% of the gap). That failed our check, as it did no better between like cases than predicting no change. On Si its +1/0 levels were on average 0.31 eV too low (28%), and its 0/−1 levels 0.13 eV too high (12%). On SiC those of a C adatom over a second-layer C, which may not be the measured centre, were 2.01 eV too high (62%). Against 46 measured levels of main-group defects in bulk crystals, placed in the middle of such stacks' channels, HSE06 gave a value for 43, and was 0.13 eV off on average (7% of the gap). That missed our marks, but beat predicting no change between like cases. Against 24 measured levels of transition metals placed likewise, HSE06 was 0.18 eV off on average (13% of the gap). That passed our check. Against 9 measured levels in insulators, which are less surely assigned, HSE06 gave a value for 7, and was 0.54 eV off on average (8% of the insulator's calculated gap), mostly too low. That missed our marks, but beat predicting no change between like cases. Against 36 measured valence offsets at insulators, HSE06 was 0.73 eV off on average (36% of their size), mostly too low. That missed our marks, but beat predicting no change between like cases. HSE06's isotropic hyperfine couplings were a median of 22% from 9 measured ones. That missed our marks, but beat predicting no change between like cases. This stack's HSE06 barrier for holes from Si into amorphous SiO₂, as a mean over its interfaces, is 0.69 eV (15%) under the median of 4 laboratories' measurements. This stack's HSE06 barrier for electrons from the valence edge of Si into amorphous SiO₂, as a mean over its interfaces, is 0.55 eV (13%) under the median of 2 laboratories' measurements. A 4×4 k-mesh moved r²SCAN's formation energies of seven defects by up to 0.03 eV (about 1%) in a stack on Si that is 12 Å wide, and a Si vacancy's by 0.18 eV (about 5%) in one of 11 Å. The search for forms had one round unless the method says two, and it can miss a lower one, above all in a glass. After one round, a harder search put some charge over 0.1 eV lower in r²SCAN in 18 of 70 random defects, by 0.55 eV on average (19% of those formation energies) and up to 1.3. After two, a third round did so in 8 of 50 others, by 0.47 eV on average (23% of those formation energies) and up to 1.0. A state with fewer than two unpaired electrons had our DFT code's light search for lower electronic states, and its standard one lowered none of 180 such states. In 139 defects, VASP's r²SCAN levels on the same structures differed by 0.02 eV on average (0.8% of the first layer's HSE06 gap). In 73 cases drawn at random, a wider search from another seed found a passivated form over 0.1 eV lower in r²SCAN for 21, by up to 3.44 eV (74% of its binding energy). In 69 cases, VASP's r²SCAN binding energy on the same structures differed by 0.03 eV on average (0.5%).", "notes": ["The lone interstitial: In HSE06's charge +1 it brings the new bonds Si55–H209 and Si64–H209. In HSE06's charge −1 it brings the new bond Si64–H209.", "Bare: Other charges were tried only in r²SCAN, which gave none that HSE06 took up. This cell can't show a shallow level.", "With the passivant: At a level outside the gap of Si, one of the two charges would in time give its carrier to those bands. It stays at the defect here, since this thin cell's gap is wider or its own atoms hold it."], "conventions": "Edges, levels and orbitals count from each functional's own valence edge of Si, where that layer comes nearest to the bare defect, though a lone interstitial inside that layer counts from the edge at its own place. A built-in field makes that edge vary with depth, which moves any energy that changes the charge. A binding energy is what it takes to remove the passivant, and a reaction energy is negative where passivation gives energy off. An energy at an edge or at mid-gap has the Fermi level there in Si, and each defect in its lowest held charge. Atoms keep their numbers in the clean stack, added ones follow those, and z runs across the layers. Each near atom is at its periodic image nearest the defect, so a bond may cross the cell's edge. An IAO charge is an atom's charge in our DFT code's intrinsic atomic orbitals.", "band_edges_eV": {"HSE06": {"Si": {"valence": 0.0, "conduction": 1.13}, "amorphous SiO₂": {"valence": -3.43, "conduction": 4.05}}, "HISS": {"Si": {"valence": 0.0, "conduction": 1.41}, "amorphous SiO₂": {"valence": -3.92, "conduction": 4.62}}, "TASK": {"Si": {"valence": 0.0, "conduction": 1.0}, "amorphous SiO₂": {"valence": -3.24, "conduction": 5.26}}, "r²SCAN": {"Si": {"valence": 0.0, "conduction": 0.76}, "amorphous SiO₂": {"valence": -2.85, "conduction": 3.52}}, "G₀W₀ from HSE06, in the bulk crystal, on HSE06's scale, with no like correction to the defect's levels": {"known_error": "G₀W₀'s edges aren't shown to be better than the hybrids'. It has no vertex terms or vibrations, its gap of Si is 1.41 eV, or 26% over the 1.12 measured at room temperature, and a start from r²SCAN made seven crystals' gaps 6 to 15% narrower.", "Si": {"valence": -0.55, "conduction": 0.86}}}, "binding_energy_eV": {"against 2 free H atoms": {"with both in charge 0": {"HSE06": 4.95, "HISS": 5.14, "r²SCAN": 5.1}, "at the valence edge": {"HSE06": 4.95, "HISS": 5.14, "r²SCAN": 5.1}, "at mid-gap": {"HSE06": 4.95, "HISS": 5.14, "r²SCAN": 5.1}, "at the conduction edge": {"HSE06": 4.95, "HISS": 5.14, "r²SCAN": 5.1}}, "against 2 separate atoms of interstitial H, as found at one place 8.3 Å into the Si": {"at the valence edge, where HSE06 gives that the charge +1": {"HSE06": 2.18, "r²SCAN": 2.57}, "at mid-gap, where HSE06 gives that the charge +1": {"HSE06": 3.31, "r²SCAN": 3.33}, "at the conduction edge, where HSE06 gives that the charge −1": {"HSE06": 2.96, "r²SCAN": 3.22}}}, "reaction_energy_at_mid-gap_eV": {"exchanging atoms with H₂ molecules": {"HSE06": -0.42, "HISS": -0.62, "r²SCAN": -0.43}}, "effect on the gap of Si": {"bare, it is neutral across the gap; with the passivant, it is neutral across the gap": ["HSE06", "HISS", "TASK", "r²SCAN"]}, "lowest_held_charges_as_the_Fermi_level_rises_through_that_gap": {"bare": {"HSE06": ["0"], "HISS": ["0"], "TASK": ["0"], "r²SCAN": ["0"]}, "passivated": {"HSE06": ["0"], "HISS": ["0"], "TASK": ["0"], "r²SCAN": ["0"]}}, "charge_transition_levels_eV": {"bare": "No deep level was found.", "passivated": {"+2/+1, which are never the lowest together in HSE06": {"HISS": 0.3, "TASK": -0.01, "r²SCAN": -0.04}, "+2/0": {"HSE06": -0.62, "HISS": -0.55, "TASK": -0.94, "r²SCAN": -0.81}, "+1/0, which are never the lowest together in HSE06": {"HSE06": -1.45, "HISS": -1.4, "TASK": -1.88, "r²SCAN": -1.59}}}, "agreement_of_the_functionals": {"spread_of_the_binding_energy_at_mid-gap": "0.19 eV, or 4% of HSE06's binding energy", "all_give_the_reaction_with_the_elements_one_sign": true}, "bare_at_mid-gap_in_HSE06": [{"charge": "0", "net_spin_moment_mu_B": 0, "atoms": [{"atom": "Si99", "bonds_angstrom": {"O190": 1.658, "Si92": 2.367, "Si91": 2.371, "Si98": 2.606}, "bond_angles_degrees": [98.3, 104.6, 105.4, 108.0, 110.7, 127.7], "iao_charge": 0.57, "iao_charge_in_the_clean_stack": 1.09}, {"atom": "Si98", "bonds_angstrom": {"O203": 1.659, "Si95": 2.289, "Si90": 2.323, "Si99": 2.606}, "bond_angles_degrees": [96.8, 102.0, 106.9, 109.7, 112.5, 128.9], "iao_charge": 0.56, "iao_charge_in_the_clean_stack": 1.06}], "distances_across_the_defect_angstrom": {"Si99–Si98": 2.61}, "new_bonds_angstrom": {"Si98–Si99": 2.61}, "largest_move_of_a_host_atom_angstrom": {"within 5 Å": 0.27}, "included_correction_for_periodic_images_eV": 0.0}], "passivated_in_HSE06": [{"charge": "+2", "net_spin_moment_mu_B": 0, "atoms": [{"atom": "H209", "bonds_angstrom": {"Si98": 1.596}, "iao_charge": -0.16}, {"atom": "H210", "bonds_angstrom": {"Si98": 1.521, "Si90": 1.817}, "bond_angles_degrees": [135.6], "iao_charge": -0.17}, {"atom": "Si99", "bonds_angstrom": {"O190": 1.605, "Si91": 2.322, "Si92": 2.332}, "bond_angles_degrees": [115.2, 117.1, 117.3], "iao_charge": 0.83, "iao_charge_in_the_clean_stack": 1.09}, {"atom": "Si98", "bonds_angstrom": {"H210": 1.521, "O203": 1.594, "H209": 1.596, "Si95": 2.26}, "bond_angles_degrees": [100.1, 103.0, 112.0, 112.7, 113.6, 114.1], "iao_charge": 0.99, "iao_charge_in_the_clean_stack": 1.06}, {"atom": "Si90", "bonds_angstrom": {"O108": 1.698, "H210": 1.817, "O107": 1.918, "Si81": 2.37, "Si82": 2.376}, "iao_charge": 0.84, "iao_charge_in_the_clean_stack": 0.47}], "distances_across_the_defect_angstrom": {"Si99–Si98": 3.42}, "new_bonds_angstrom": {"Si90–O107": 1.92, "Si90–H210": 1.82, "Si98–H209": 1.6, "Si98–H210": 1.52}, "broken_bonds_angstrom": {"Si90–Si98": 3.09}, "largest_move_of_a_host_atom_angstrom": {"within 5 Å": 0.72, "beyond": 0.17}, "localised_orbitals": [{"eV": 0.41, "spin": "both", "filling": 0.0, "share_on_the_near_atoms": 0.72, "largest_shares": {"Si99": 0.23, "H209": 0.14, "Si98": 0.09, "Si91": 0.05}}], "included_correction_for_periodic_images_eV": 0.23}, {"charge": "+1", "net_spin_moment_mu_B": 1, "atoms": [{"atom": "H209", "bonds_angstrom": {"Si99": 1.563}, "iao_charge": -0.13}, {"atom": "H210", "bonds_angstrom": {"Si90": 1.581, "Si98": 1.639}, "bond_angles_degrees": [130.3], "iao_charge": -0.15}, {"atom": "Si99", "bonds_angstrom": {"H209": 1.563, "O190": 1.627, "Si91": 2.32, "Si92": 2.337}, "bond_angles_degrees": [103.2, 103.8, 104.3, 112.8, 115.1, 115.7], "iao_charge": 0.71, "iao_charge_in_the_clean_stack": 1.09}, {"atom": "Si98", "bonds_angstrom": {"O203": 1.61, "H210": 1.639, "Si95": 2.298}, "bond_angles_degrees": [84.1, 101.0, 107.4], "iao_charge": 0.81, "iao_charge_in_the_clean_stack": 1.06}, {"atom": "Si90", "bonds_angstrom": {"H210": 1.581, "O108": 1.671, "Si81": 2.356, "Si82": 2.362}, "bond_angles_degrees": [94.8, 95.5, 95.7, 111.3, 115.7, 130.4], "iao_charge": 0.76, "iao_charge_in_the_clean_stack": 0.47}], "distances_across_the_defect_angstrom": {"Si99–Si98": 3.42}, "new_bonds_angstrom": {"Si90–H210": 1.58, "Si98–H210": 1.64, "Si99–H209": 1.56}, "broken_bonds_angstrom": {"Si90–Si98": 2.92}, "largest_move_of_a_host_atom_angstrom": {"within 5 Å": 0.64, "beyond": 0.12}, "hirshfeld_spins": {"Si98": 0.41, "Si99": 0.12, "Si95": 0.1, "O203": 0.07}, "hyperfine_couplings_MHz": [{"atom": "Si98", "isotope": "Si-29", "isotropic": -810.2, "principal_values": [-906.5, -767.3, -756.8]}, {"atom": "Si99", "isotope": "Si-29", "isotropic": -117.0, "principal_values": [-158.9, -96.6, -95.6]}, {"atom": "Si95", "isotope": "Si-29", "isotropic": -57.0, "principal_values": [-91.7, -40.1, -39.0]}, {"atom": "O203", "isotope": "O-17", "isotropic": -41.1, "principal_values": [-64.5, -30.0, -28.9]}], "localised_orbitals": [{"eV": -0.62, "spin": "up", "filling": 1.0, "share_on_the_near_atoms": 0.43, "largest_shares": {"Si98": 0.13, "Si95": 0.06, "H209": 0.06, "Si99": 0.03}}, {"eV": 0.77, "spin": "down", "filling": 0.0, "share_on_the_near_atoms": 0.78, "largest_shares": {"Si98": 0.24, "H209": 0.11, "Si95": 0.11, "Si99": 0.07}}], "included_correction_for_periodic_images_eV": 0.07}, {"charge": "0", "net_spin_moment_mu_B": 0, "atoms": [{"atom": "H209", "bonds_angstrom": {"Si98": 1.481}, "iao_charge": -0.1}, {"atom": "H210", "bonds_angstrom": {"Si99": 1.48}, "iao_charge": -0.14}, {"atom": "Si99", "bonds_angstrom": {"H210": 1.48, "O190": 1.635, "Si91": 2.315, "Si92": 2.336}, "bond_angles_degrees": [101.5, 102.7, 106.4, 112.8, 115.4, 115.8], "iao_charge": 0.71, "iao_charge_in_the_clean_stack": 1.09}, {"atom": "Si98", "bonds_angstrom": {"H209": 1.481, "O203": 1.651, "Si95": 2.266, "Si90": 2.316}, "bond_angles_degrees": [98.3, 103.4, 107.7, 111.9, 114.4, 118.9], "iao_charge": 0.64, "iao_charge_in_the_clean_stack": 1.06}], "distances_across_the_defect_angstrom": {"Si99–Si98": 3.67}, "new_bonds_angstrom": {"Si98–H209": 1.48, "Si99–H210": 1.48}, "largest_move_of_a_host_atom_angstrom": {"within 5 Å": 1.18, "beyond": 0.19}, "included_correction_for_periodic_images_eV": 0.0, "near_atoms_angstrom": {"H210": [-0.54, 0.23, -0.56], "H209": [0.74, -0.49, 0.68], "Si98": [1.31, -1.0, -0.59], "Si99": [-1.58, 1.25, -0.82], "O190": [-2.1, 1.75, 0.65], "O108": [-0.94, -2.72, -0.29], "Si90": [-0.19, -2.33, -1.74], "Si95": [2.51, 0.41, -1.9], "O203": [2.55, -1.96, -0.09], "O200": [1.56, 2.13, 1.97], "Si92": [-0.42, 2.86, -2.06], "Si91": [-3.1, 0.06, -2.08], "Si84": [1.04, 1.55, -3.34], "Si105": [2.2, 3.13, 0.82], "Si81": [-1.65, -1.27, -3.33], "Si103": [3.73, 1.71, -0.29], "O188": [2.44, -2.15, 2.55], "O157": [-0.02, -2.45, 3.42], "Si123": [3.4, -2.16, 1.27], "O152": [4.5, -0.98, 1.48], "Si127": [1.48, -3.01, 3.52]}}], "hydrogen's_vibrations_in_r²SCAN": {"charge": "0", "stretches_with_only_that_bond's_atoms_moving_per_cm": [{"bond": "Si99–H210", "length_angstrom": 1.479, "with_H": {"harmonic": 2223, "anharmonic_fundamental": 2155}, "with_D": {"harmonic": 1599, "anharmonic_fundamental": 1564}}], "harmonic_modes_of_its_H_with_all_other_atoms_held_per_cm": [564, 616, 717, 893, 2168, 2199], "their_zero_point_energy_eV": {"H": 0.444, "D": 0.314}}, "higher_forms_with_the_passivant": {"charge +2": {"HSE06": [{"eV_higher": 0.1, "net_spin_moment_mu_B": 0, "new_bonds_angstrom": {"Si90–O107": 1.81, "Si98–O108": 1.87, "Si98–H209": 1.47, "Si99–H210": 1.5}, "broken_bonds_angstrom": {"Si90–Si98": 3.13}}], "r²SCAN": [{"eV_higher": 0.12, "net_spin_moment_mu_B": 0, "new_bonds_angstrom": {"Si90–O107": 1.81, "Si98–O108": 1.87, "Si98–H209": 1.47, "Si99–H210": 1.51}, "broken_bonds_angstrom": {"Si90–Si98": 3.13}}, {"eV_higher": 0.22, "net_spin_moment_mu_B": 0, "new_bonds_angstrom": {"Si90–O107": 1.84, "Si98–H209": 1.47, "Si98–H210": 1.79, "Si99–H210": 1.63}, "broken_bonds_angstrom": {"Si90–Si98": 3.73}}, {"eV_higher": 0.33, "net_spin_moment_mu_B": 0, "new_bonds_angstrom": {"Si98–H210": 1.63, "O203–H209": 0.99}}, {"eV_higher": 0.37, "net_spin_moment_mu_B": 0, "new_bonds_angstrom": {"Si99–H209": 1.54, "O190–H210": 0.98}}, {"eV_higher": 1.0, "net_spin_moment_mu_B": 0, "new_bonds_angstrom": {"Si98–Si99": 2.6, "O108–H210": 0.97, "O190–H209": 0.98}}, {"eV_higher": 1.18, "net_spin_moment_mu_B": 0, "new_bonds_angstrom": {"O108–H209": 0.97, "O200–H210": 0.97}}, {"eV_higher": 1.23, "net_spin_moment_mu_B": 0, "new_bonds_angstrom": {"Si98–Si99": 2.55, "O190–H210": 0.98, "O203–H209": 0.98}}]}, "charge +1": {"r²SCAN": [{"eV_higher": 0.46, "net_spin_moment_mu_B": 1, "new_bonds_angstrom": {"Si98–H209": 1.5, "O190–H210": 0.98}}, {"eV_higher": 0.5, "net_spin_moment_mu_B": 1, "new_bonds_angstrom": {"Si99–H210": 1.51, "O203–H209": 0.98}}]}, "charge 0": {"r²SCAN": [{"eV_higher": 0.11, "net_spin_moment_mu_B": 0, "new_bonds_angstrom": {"Si98–H210": 1.5, "Si99–H209": 1.49}}, {"eV_higher": 0.32, "net_spin_moment_mu_B": 0, "new_bonds_angstrom": {"Si98–H209": 1.48, "Si99–H210": 1.48}}, {"eV_higher": 1.07, "net_spin_moment_mu_B": 0, "new_bonds_angstrom": {"Si98–Si99": 2.38, "Si98–H210": 1.48, "O203–H209": 0.97}, "broken_bonds_angstrom": {"Si98–O203": 2.79}}, {"eV_higher": 1.66, "net_spin_moment_mu_B": 0, "new_bonds_angstrom": {"Si90–H210": 1.53, "Si98–H210": 1.76, "Si99–H209": 1.5}, "broken_bonds_angstrom": {"Si90–Si98": 2.99}}, {"eV_higher": 1.9, "net_spin_moment_mu_B": 0, "new_bonds_angstrom": {"Si98–H209": 1.49, "O190–H210": 0.97}}, {"eV_higher": 2.16, "net_spin_moment_mu_B": 0, "new_bonds_angstrom": {"Si82–Si98": 2.57, "Si90–H209": 1.48, "Si99–H210": 1.5}, "broken_bonds_angstrom": {"Si82–Si90": 3.64}}]}}, "run_times": ["r²SCAN relaxation in our DFT code, 43 runs (207 to 209 atoms): 37 to 818 s each on 16 vCPUs (AMD EPYC, Intel Xeon).", "search of the defect's forms with the learned potential PET-MAD, 6 runs (207 to 209 atoms): 197 to 428 s each on 16 vCPUs (Intel Xeon).", "r²SCAN single point with a search for lower states in our DFT code, 5 runs (207 to 209 atoms): 67 to 288 s each on 16 vCPUs (AMD EPYC, Intel Xeon).", "r²SCAN rough single points on the proposed forms in our DFT code, 12 runs (207 to 209 atoms): 41 to 121 s each on 16 vCPUs (AMD EPYC, Intel Xeon, Intel Xeon 6975P-C).", "relaxations with a learned potential, and not DFT, 14 runs (207 to 209 atoms): 4 to 12 s each on one shared H100.", "HSE06 relaxation in our DFT code, 2 runs (207 to 208 atoms): 10 to 17 s each on one H200.", "HSE06 single point with a search for lower states in our DFT code, 2 runs (207 to 208 atoms): 24 to 27 s each on one H200.", "HISS single point with a search for lower states in our DFT code, 2 runs (207 to 208 atoms): 39 to 50 s each on one H200.", "TASK single point with a search for lower states in our DFT code, 2 runs (207 to 208 atoms): 72 to 76 s each on 16 vCPUs (AMD EPYC).", "r²SCAN relaxation in our DFT code, 33 runs (208 to 209 atoms): 10 to 19 s each on one H100.", "r²SCAN single point with a search for lower states in our DFT code, 4 runs (209 atoms): 9 to 14 s each on one H100.", "HSE06 relaxation in our DFT code, 5 runs (209 atoms): 14 to 28 s each on one H100.", "HSE06 single point with a search for lower states in our DFT code, 3 runs (209 atoms): 27 to 49 s each on one H100.", "HISS single point with a search for lower states in our DFT code, 3 runs (209 atoms): 41 to 49 s each on one H100.", "TASK single point with a search for lower states in our DFT code, 3 runs (209 atoms): 10 to 13 s each on one H100.", "r²SCAN displacements of hydrogen in our DFT code (209 atoms): 843 s on 16 vCPUs (Intel Xeon Platinum 8488C).", "HSE06 relaxation in our DFT code, 4 runs (209 atoms): 317 to 896 s each on 16 vCPUs (Intel Xeon, Intel Xeon 6975P-C, Intel Xeon Platinum 8488C).", "HSE06 single point with a search for lower states in our DFT code, 3 runs (209 atoms): 700 to 925 s each on 16 vCPUs (AMD EPYC)."]}